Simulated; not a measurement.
{"formula": "TiPtAl", "space_group": "P-62m", "property": "Bader charges", "method": {"name": "r²SCAN, with Bader's analysis of the density", "program": "our DFT code", "known_error": "In our tests on over 100 crystals, our DFT code's and VASP's mean charges of an element differed by 0.01 e in the median, and by about 0.3 e at most, in perchlorates, where our DFT code's match a calculation with all the electrons."}, "notes": ["Sites are numbered by element in the order of the structure's list, and are given only where an element's atoms differ by 0.05 e or more.", "A Bader charge is not an oxidation state: in a salt it's usually smaller, and in an alloy it also counts how the atoms share the space.", "Our own script averages the atoms' charges, and gives any maximum of the density on a bond between two like atoms of a non-metal or metalloid to those atoms.", "Electrons between the atoms, as in an electride, count as an atom's unless the density has a maximum there.", "The values leave out spin–orbit coupling."], "caution": "The crystal's structure or ground state is in some doubt; see the notes after the results.", "structure": {"cell": {"a": 6.998, "c": 3.37}, "sites": [["Ti", "3f", 0.3942, 0, 0], ["Pt", "1a", 0, 0, 0], ["Pt", "2d", "1/3", "2/3", 0.5], ["Al", "3g", 0.731, 0, 0.5]], "relaxed_in": "r²SCAN", "starting_structure": "a calculated one from the Alexandria database"}, "values": {"mean_charges_e": {"Ti": 1.52, "Pt": -3.29, "Al": 1.77}, "charges_of_unlike_sites_e": {"Pt1": -3.69, "Pt2": -3.09}, "mean_basin_volumes_Å3": {"Ti": 10.2, "Pt": 30.2, "Al": 7.2}}, "ground_state": {"method": "r²SCAN", "program": "our DFT code", "energy_above_hull_meV_per_atom": 21, "magnetic_order": "none"}, "notes_on_the_results": {"notes": ["The remaining notes are on the crystal's structure and ground state.", "The crystal lies 21 meV per atom above another structure of this formula, one built by analogy with a form of HfPtAl, in space group P-62c.", "Another structure of this formula, one from the Materials Project in space group P6_3/mmc, lies 12 meV per atom below the crystal."]}, "run_times": {"this_property": ["Our DFT code, r²SCAN single point with Bader charges (9 atoms, 735 k-points): 18 s on 4 vCPUs (AMD EPYC)."]}}